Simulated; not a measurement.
{"formula": "SrAu2Zn2", "space_group": "I4/mmm", "property": "optical response and colour of a metal", "method": {"name": "r²SCAN", "program": "dft", "known_error": "In our tests on 21 metals, its reflectance near 633 nm missed the measured one by 4 percentage points in the median, but by 19 to 28 in copper, TiN and AuAl₂, and in an earlier test by 38 in VN."}, "notes": ["The spectrum is that of independent particles, without local fields or spin–orbit coupling. The free electrons' damping isn't calculated, but taken as 0.1 eV. The transitions between bands are smeared by 0.1 eV, and their lifetimes, which would smooth peaks and dips, are left out.", "A reflectance is a flat surface's at normal incidence, and the colour is that of its mirror reflection in daylight. They and ε are means over polarisations. The film is free-standing and has that mean ε, and the sunlight is AM1.5G. The sphere is far smaller than the wavelength, and a value for a range is a mean over photon energy. The dip is the lowest clear local minimum from 390 to 750 nm, and its place is only rough.", "r²SCAN puts the filled d bands of Au too high, so any transitions from them begin too low, in a true metal by some tenths of an eV.", "The lowest plasmon is taken as the first energy at which ε₁ rises through zero with an ε₂ under 2, or under 5 if that zero is sharp. The strongest peak of energy loss can lie far higher. Over 8 eV ε₁ often grazes zero, so the plasmon can be many eV wide, and another zero could have counted. Its energy hasn't been tested against measurement."], "structure": {"cell": {"a": 4.269, "c": 11.708}, "sites": [["Sr", "2a", 0, 0, 0], ["Au", "4e", 0, 0, 0.3794], ["Zn", "4d", 0, 0.5, 0.25]], "relaxed_in": "r²SCAN", "starting_structure": "a calculated one from the Open Quantum Materials Database"}, "values": {"unscreened_plasma_energy_of_free_electrons_eV": 5.94, "least_unscreened_plasma_energy_over_polarisations_eV": 4.97, "polarisation_of_plasmon_and_onset": "across c", "lowest_plasmon_eV": 10.13, "interband_onset_eV": null, "reflectance_percent": {"450 nm": 73, "550 nm": 69, "633 nm": 73, "650 nm": 73}, "permittivity_at_633_nm": {"ε1": -17, "ε2": 17}, "dip_in_reflectance": {"wavelength_nm": 570, "reflectance_percent": 68}, "interband_ε2": {"0.5 eV": 21, "0.75 eV": 23, "1 eV": 32, "1.25 eV": 35, "1.5 eV": 30, "2 eV": 15, "3 eV": 4.3, "5 eV": 4.3}, "plasmonic_quality_−ε1/ε2_at_633_nm": 1.0, "colour_CIELAB": {"L*": 87, "a*": 1, "b*": -2, "C*": 2}, "sunlight_absorbed_by_an_opaque_piece_percent": 28, "daylight_through_a_10_nm_film_percent": 28, "width_of_hyperbolic_range_eV": 0.0, "absorption_of_a_small_sphere_in_water_um2_per_um3": {"400 to 700 nm": 20, "700 to 1350 nm": 4.1}, "mean_interband_ε2_from_800_to_2500_nm": 29}, "ground_state": {"method": "r²SCAN", "program": "dft", "energy_above_hull_meV_per_atom": 0, "magnetic_order": "none"}, "notes_on_the_results": {"notes": ["The free electrons' plasma energy is 5.94 eV (6.4 across c and 5.0 along c). The plasmon is given for light polarised across c, where the crystal conducts best. That polarisation's ε₁ first rises through zero at 4.60 eV, but with an ε₂ of 3.9 that is too damped to count as a plasmon. With such a loss a zero counts only if its width is under a fifth of its energy, and this one's width is more than that energy. The lowest zero that is sharp, or has little loss, is the plasmon at 10.13 eV. By axis, the lowest plasmons are: none under 8 eV (a zero at 4.60 eV is too damped) across c and 7.86 eV (a zero at 0.74 eV is too damped) along c.", "Up to 8 eV, the mean ε₂ of the transitions between bands has local peaks of 36 at 1.2 eV and 4.9 at 5.6 eV. For light polarised across c, the ε₂ of the transitions between bands is already over 1 at 0.3 eV, the lowest energy that is looked at, so no onset is given. A clear window, in which it stays under 1 just above the plasmon, is looked for only where the plasmon lies under 5 eV.", "At 633 nm, depending on the polarisation, it reflects 70% across c and 78% along c, a contrast of 8 points.", "Between 0.5 and 5 eV, a small sphere of it in water absorbs with its most prominent peak at 3.56 eV, where its cross-section for each volume is 110 μm² per μm³ and ε is −2.9 + 2.8i for the polarisation that absorbs most. The sphere's plasmon needs ε₁ near −3.5 and a small ε₂.", "From 4.61 eV to 5.57 eV, ε₁ is negative for one polarisation and positive for another, and that is the widest of several such stretches. But to count as hyperbolic it has to be larger in size than ε₂ in both, and no such range is 0.05 eV wide. Within that stretch it comes nearest at 5.00 eV, where ε is 0.22 + 4.2i across c and −1.1 + 4.6i along c."]}, "run_times": {"this_property": ["r²SCAN single point with independent-particle optics (5 atoms, 576 k-points, 36 empty bands, k·p interpolation between the k-points): 4.1 min on 4 vCPUs (AMD EPYC)."]}}